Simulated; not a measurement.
{"property": "adsorption energy beyond DFT", "adsorbate": "HfCl4", "adsorbate_name": "hafnium tetrachloride", "adsorbate_formula": "Cl4Hf", "surface": "TiN(111), with a full layer of O in the places of the next N", "series": ["Adsorption of compounds of Hf on TiN(111), with a full layer of O in the places of the next N, changing the ligands", "Adsorption of the compounds MCl4 on TiN(111), with a full layer of O in the places of the next N, changing the central atom M", "Adsorption of HfCl4 on TiN(111), changing how the surface is ended"], "definition": "The energy of the slab with one adsorbate, less those of the relaxed clean slab and the free adsorbate, so that a negative one means binding. It has no zero-point, thermal or spin–orbit term.", "slab": "The slab was cut from the bulk crystal, with 7 atomic layers, of which 4 are Ti. The lowest 3 are held at the bulk's places. A held layer of O covers its back. Its cell has 48 Ti, 36 N and 24 O, and one adsorbate on one side, which is 1.08 per nm².", "structures": "A value beyond DFT is from single points on r²SCAN+rVV10's lattice and structures, and not at its own minimum. The structure with the adsorbate is the lowest found in which it stays whole, from poses that learned potentials proposed. No atom of it is within bonding distance of the surface, and it has no ordinary hydrogen bond.", "methods": {"RPA": "Exact exchange and the RPA's correlation on PBEsol's orbitals, with PAW, cutoffs of 570 eV for the orbitals and 200 eV for the response, and the DFT code's own corrections for that cutoff and for the mesh. It takes the whole slab, without spin, in a cell 28 Å high, with a shifted 2×2 mesh, and the free adsorbate in a box. The slab has Fermi–Dirac smearing of 0.1 eV.", "the functionals": "Plane-wave PAW DFT, with a dipole correction and Gaussian smearing of 0.2 eV, extrapolated to none. r²SCAN+rVV10 relaxed the slabs at a cutoff of 570 eV with a shifted 2×2 mesh, and their energies are single points with a shifted 3×3 mesh. rev-vdW-DF2 and vdW-DF2 each relaxed the lowest structure and its references again, with no search of its own (so a looser form may be lower in it) and with the slab scaled to its own lattice, at 510 eV (570 for vdW-DF2). The free adsorbate is in a box, at Γ with 0.01 eV of smearing. The DFT code's cutoffs are the middle of a smooth edge, and its single points have its search for lower electronic states. The slab's runs have no spin."}, "known_errors": {"beyond DFT": "This sort of face and adsorbate is unchecked against measurements. In tests of convergence alone, a finer mesh or a higher response cutoff moved the RPA by 0.01 eV (1%) on average.", "the functionals": "This sort of face wasn't checked against measurements. On others r²SCAN+rVV10 mostly bound small adsorbates too strongly, with mean errors of 23% for atoms, radicals and CO on bare metals, 31% for other molecules there and 41% on bare conducting compounds. Against the RPA on its own structures, on Cu, Ru, Mo and TiN, r²SCAN+rVV10 bound molecules more strongly by 0.42 eV on average (44%, in 38 cases), and atoms and radicals by 0.45 eV (12%, in 17). rev-vdW-DF2 did so by 21% and 13%. In 70 random cases, two searches that were at least as thorough as this one differed by over 0.05 eV in five (by up to 1.2 eV, or about 50%), and in a sixth only one of them found a minimum with the molecule whole. So a lower structure is missed in a few per cent or more. In 25 cases, 1.3 to 2 times the area moved the energy by 0.02 eV on average (1%), and 0.19 at most. On ten metallic faces two more held layers moved CO's and O's energies by 0.06 eV on average (2%), and by 0.13 at most."}, "notes": ["The full, ordered layer is an idealised ending.", "In r²SCAN+rVV10 the search also met a lower product of a reaction, so the whole adsorbate is at best metastable."], "adsorption_energy_eV": {"RPA": -0.43, "r²SCAN+rVV10": -0.49, "rev-vdW-DF2": -0.4, "vdW-DF2": -0.44}, "agreement": "All the methods agree on the sign.", "structure": {"about": "In Å, from the slab's nearest atom, with z along the outward normal.", "cell_ang": [[10.347, 0.0, 0.0], [-5.174, 8.961, 0.0], [0.0, 0.0, 30.0]], "adsorbate": ["Hf -2.59 1.49 3.63", "Cl -1.50 3.39 2.92", "Cl -4.79 1.48 2.94", "Cl -1.49 -0.41 2.92", "Cl -2.58 1.49 5.92"], "nearest_atoms_of_the_slab": ["O 0.00 0.00 0.00", "O 0.00 2.98 0.00", "O -2.60 4.48 0.00", "O -2.60 -1.50 0.00", "O -5.18 -0.01 0.00", "O -5.18 2.99 0.00", "O -2.59 1.49 0.03", "Ti -1.73 2.99 -0.93", "Ti -1.73 0.01 -0.93", "Ti -4.31 1.50 -0.92"]}, "run_times": ["the RPA on PBEsol's orbitals, in the DFT code, 2 runs (108 to 113 atoms): 216 to 230 s each on one H200.", "the RPA on PBEsol's orbitals, for the free adsorbate, in the DFT code (5 atoms): 23 s on one H100."]}